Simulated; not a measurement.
{"formula": "Zn3As2", "space_group": "P4_2/nmc", "property": "relaxed structure and ground state", "method": {"name": "r²SCAN", "program": "dft", "in_general": "The crystal is relaxed with density functional theory in a plane-wave PAW code, using r²SCAN, a meta-GGA functional, with spin. DFT starts from a learned potential's guess (PET-MAD or PET-OMat) where that lies near the starting structure, and from the starting structure too where the guess goes far. A few collinear magnetic orders are tried wherever a moment survives, and the relaxation keeps the starting symmetry unless such an order lowers it. All this is at 0 K, for perfectly ordered crystals, without zero-point energy, spin–orbit coupling, a Hubbard U or long-range dispersion forces."}, "structure": {"origin_choice": 2, "cell": {"a": 8.316, "c": 11.736}, "sites": [["Zn", "8g", 0.25, 0.0302, 0.136], ["Zn", "8g", 0.25, 0.5029, 0.3951], ["Zn", "8g", 0.25, 0.5285, 0.8607], ["As", "4c", 0.75, 0.25, 0.0022], ["As", "4d", 0.25, 0.25, 0.4962], ["As", "8f", 0.002, 0.998, 0.25]], "relaxed_in": "r²SCAN", "starting_structure": "a calculated one from the Materials Project", "before_relaxation": {"space_group": "P4_2/nmc", "origin_choice": 2, "cell": {"a": 8.327, "c": 11.736}, "sites": [["Zn", "8g", 0.25, 0.0304, 0.1362], ["Zn", "8g", 0.25, 0.5032, 0.3962], ["Zn", "8g", 0.25, 0.528, 0.8601], ["As", "4c", 0.75, 0.25, 0.0033], ["As", "4d", 0.25, 0.25, 0.4963], ["As", "8f", 0.0023, 0.9977, 0.25]]}}, "values": {"volume_Å3_per_atom": 20.29, "density_g_per_cm3": 5.66, "formation_energy_eV_per_atom": -0.22, "cohesive_energy_eV_per_atom": 2.25, "band_gap_eV": 0.22, "least_direct_gap_eV": 0.22, "magnetic_order": "none"}, "notes_on_the_results": {"notes": ["Relaxed Zn₃As₂: space group P4_2/nmc, 40 atoms in the primitive cell, 20.29 Å³ per atom, 5.66 g/cm³", "Neighbours: Zn1 has 4 As (1 at 2.46, 2 at 2.47 and 1 at 2.84 Å) and 3 Zn (1 at 3.05 and 2 at 3.13 Å) [ZnAs₄ tetrahedron, uneven bonds, angles 103 to 116°]. Zn2 has 4 As (2 at 2.41 and 2 at 2.67 Å) and 5 Zn (1 at 3.05, 2 at 3.13 and 2 at 3.15 Å) [ZnAs₄ tetrahedron, uneven bonds, angles 101 to 119°]. Zn3 has 4 As (1 at 2.45, 2 at 2.48 and 1 at 2.81 Å) and 2 Zn at 3.15 Å [ZnAs₄ tetrahedron, uneven bonds, angles 102 to 115°]. As1 has 6 Zn (2 at 2.41, 2 at 2.45 and 2 at 2.84 Å). As2 has 6 Zn (2 at 2.41, 2 at 2.46 and 2 at 2.81 Å). As3 has 6 Zn (2 at 2.47, 2 at 2.48 and 2 at 2.67 Å).", "Formation energy: −0.220 eV per atom, from hcp Zn (space group P6_3/mmc) and black As (space group Cmce, not its usual form).", "Magnetism: no moments survive from a start with parallel spins.", "Band gap (r²SCAN): 0.22 eV, direct, at Γ."]}, "run_times": {"this_calculation": ["The learned potential PET-MAD, first guess at the structure, which DFT may not use (40 atoms): 9 s on 4 vCPUs (AMD EPYC).", "r²SCAN single point, 3 runs (40 atoms): from 18 s (3×3×3 k-mesh, spin-polarised, light settings) to 39 s (18 k-points, spin-polarised) on 16 vCPUs (AMD EPYC), summing to 81 s.", "r²SCAN single point (40 atoms, 3×3×3 k-mesh, light settings): 29 s on 4 vCPUs (AMD EPYC).", "r²SCAN relaxation (40 atoms, 36 k-points, 4 steps): 53 s on 16 vCPUs (AMD EPYC).", "r²SCAN single point with band energies, 2 runs (40 atoms, 36 k-points): 16 s (bands at 4 k-points) and 44 s (bands at 42 k-points) on 16 vCPUs (AMD EPYC).", "Together these used 54 vCPU-minutes."]}}